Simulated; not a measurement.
{"step": "SiHF* → SiF* + H*", "face": "Pt(111)", "about": "Part of a network of reactions for the thermal atomic layer deposition of Pt on itself. The slab was cut from the crystal at rev-vdW-DF2's lattice (a = 3.954 Å), and is 6.8 Å thick, with its lowest 50% of atoms held. In rev-vdW-DF2's tests of this slab with Cl, CO and an adatom, a finer k-mesh than the energies' moved an energy of adsorption by up to 0.02 eV (1.5%), a wider cell (where the site was the same) by 0.03 eV (1.7%), and more held layers by 0.04 eV (2.7%), where the percentages are of those energies' mean size.", "method": "Plane-wave PAW DFT in our DFT code. rev-vdW-DF2 made the structures and vibrations, from starts that learned potentials proposed, and r²SCAN+rVV10, optB88-vdW and RPBE are single points on those structures. optB88-vdW is close kin to rev-vdW-DF2, so their agreement shows little, and RPBE has no dispersion, so it binds large fragments too weakly. A star marks what is adsorbed. Each fragment is alone in its cell on a clean face, where a film that grows is crowded and rough. Energies are electronic, with no zero-point energy unless they say so. The slab is Pt76, with its lowest 38 atoms held, in a cell of 1.29 nm² by 22.5 Å, with a dipole correction. Its k-mesh is 2×2 shifted for structures and 3×3 shifted for energies, which are extrapolated from a Gaussian smearing of 0.2 eV. Each energy had a search for lower electronic states. rev-vdW-DF2's also tested for a magnet, and the other methods have spin only where it found one. Wavenumbers are with the slab held still, so by the reduced mass the stretch of a bond to one of its atoms is too low, by up to about half where that atom is much the lighter. Reactants and products are each at their lowest found, and apart, from runs that aren't among those timed here. Atoms count as bonded within 1.22 times the sum of their covalent radii plus 0.1 Å, and hollows of different stacking aren't told apart.", "search": "The learned potential PET-MAD began 18 scans and 40 guesses with the bonds half made, and refined the lowest, which it also tried at 24 other places. Another learned potential climbed from 32 copies of the lowest tops. DFT tried 1 of the lowest paths, and a lower one may exist. Moves between sites and conformers are taken to be faster than the step. One calculator jumped between all these structures, which is the likely cause of any warning on its trajectory's energy.", "known_errors": ["Against 15 barriers of small molecules on Ru, Rh, Ir and NiAl, derived from measurements (three are those of functionals that match molecular beams, one of them RPBE), the mean absolute error was 0.41 eV (46% of the mean size) in rev-vdW-DF2, 0.50 (55%) in r²SCAN+rVV10, 0.35 (39%) in optB88-vdW and 0.16 (18%) in RPBE. On average rev-vdW-DF2 put the 7 from the gas 0.56 eV (77%) too low, the 5 splittings on the surface 0.29 eV (31%) too low and the 3 recombinations 0.28 eV (22%) too high. In rev-vdW-DF2, 29 differences between them of over 0.2 eV (0.87 on average) were 58% off, and 86% had the right sign. So rev-vdW-DF2 missed our pass mark (0.2 eV and 25%, with differences under 50% off and 85% right in sign). RPBE met it. Trends between faces are barely tested. No measured case had a halogen, a precursor or a large ligand, or was on Mo or a silicide.", "A random 162 steps were searched again on PET-MAD alone, about three times as hard and from another seed. In rev-vdW-DF2 its top was over 0.1 eV lower (about 14% of a typical barrier) in 24, and that much higher in 11. Only 10 of the lower ones were converged saddles that lead to the products, and those were at most 0.5 eV lower.", "As a test of the program alone, VASP made r²SCAN+rVV10 single points on the same structures for 1099 steps of smaller fragments without spin. Its barriers differed from our DFT code's by a mean 0.004 eV (0.6% of their mean size), and by at most 0.03."], "outcome": "The top is a saddle that was converged on DFT's forces, with a negative curvature along its mode. DFT relaxations from its two sides gave the structures before and after it. Those could stop at 0.05 eV/Å, so either may be a shelf and no true minimum. The saddle's mode hardly changes the reacting Si–H distance, so it's mainly another motion, such as a turn, a slide or an approach to the slab.", "top_above_the_reactants_eV": {"rev-vdW-DF2": 0.06, "r²SCAN+rVV10": 0.04, "optB88-vdW": 0.1, "RPBE": 0.08, "range": "0.06 eV, of values near zero (0.06 eV without RPBE)"}, "reaction_energy_eV": {"rev-vdW-DF2": -0.89, "r²SCAN+rVV10": -1.06, "optB88-vdW": -0.75, "RPBE": -0.77, "range": "0.31 eV, 36% of their mean size (0.31 eV without RPBE)", "signs": "agree"}, "rates": {"about": "By transition-state theory, at kT/h over the highest in free energy of the top and the two sides, with no tunnelling, diffusion or count of equivalent paths. Where two fragments meet, a constant is per site, and is to be multiplied by both coverages. The adsorbate's atoms vibrate harmonically on a rigid slab, with imaginary modes and those under 50 cm⁻¹ raised to that, which understates the entropy of what is loosely bound.", "°C": [200, 300, 400], "forward": {"rev-vdW-DF2_zero_point_change_to_the_top_eV": -0.03, "rev-vdW-DF2_prefactor_over_the_top_at_300_°C_per_s": "2.2e+12", "log10_rate_constant_per_s": {"rev-vdW-DF2": [12.0, 12.1, 12.2], "r²SCAN+rVV10": [12.2, 12.3, 12.3], "optB88-vdW": [11.6, 11.8, 11.9], "RPBE": [11.8, 11.9, 12.0], "range": [0.6, 0.5, 0.4], "range_without_RPBE": [0.6, 0.5, 0.4]}}, "backward": {"rev-vdW-DF2_zero_point_change_to_the_top_eV": 0.03, "rev-vdW-DF2_prefactor_over_the_top_at_300_°C_per_s": "6.3e+12", "log10_rate_constant_per_s": {"rev-vdW-DF2": [2.4, 4.2, 5.5], "r²SCAN+rVV10": [0.7, 2.8, 4.3], "optB88-vdW": [3.5, 5.1, 6.3], "RPBE": [3.4, 5.0, 6.2], "range": [2.8, 2.3, 2.0], "range_without_RPBE": [2.8, 2.3, 2.0]}}}, "in_rev-vdW-DF2": {"apart": {"SiHF*": "Si to 2 Pt", "SiF*": "Si to 3 Pt", "H*": "H to 3 Pt"}, "along_the_path": {"before": {"eV_against_the_top_on_the_structures_mesh": -0.06, "parting_Si2–H3_Å": 1.49, "bonded": "Si to 2 Pt"}, "top": {"eV_against_the_top_on_the_structures_mesh": 0.0, "parting_Si2–H3_Å": 1.53, "bonded": "Si to 3 Pt"}, "after": {"eV_against_the_top_on_the_structures_mesh": -0.86, "parting_Si2–H3_Å": 3.46, "bonded": "Si to 3 Pt; H to 3 Pt"}}, "at_the_top": {"bonds_to_the_slab_Å": {"Si2–Pt(s)": [2.31, 2.31, 2.67]}, "own_bonds_Å": {"F1–Si2": 1.6, "Si2–H3": 1.53}, "bader_charge_e": 1.02, "bader_charges_e": {"F1": -0.84, "Si2": 2.43, "H3": -0.56}, "work_function_eV": {"clean": 5.95, "with_it": 5.95}, "d_band_centre_of_the_bonded_atoms_when_clean_eV": -2.18, "largest_move_of_a_slab_atom_Å": 0.12, "wavenumbers_cm-1": "127i 101 143 253 256 524 606 852 1920", "structure_Å": "F1 0.00 0.00 3.15; Si2 0.36 0.83 1.82; H3 0.93 2.15 2.35; Pt(s) 1.50 -0.20 0.10; Pt(s) -1.17 0.96 0.10; Pt(s) 1.15 2.66 0.05"}}, "run_times": ["a search for a fragment's poses with the learned potential PET-MAD (79 atoms): 140 s on 16 vCPUs (AMD EPYC).", "a search for a step's saddles with the learned potential PET-MAD (79 atoms): 1,075 s on 16 vCPUs (AMD EPYC).", "rev-vdW-DF2 search for a saddle and its ends in our DFT code, with the learned potential PET-MAD choosing the steps (79 atoms): 1,018 s on 16 vCPUs (Intel Xeon).", "rev-vdW-DF2 relaxation of a slab in our DFT code (76 atoms): 85 s on 16 vCPUs (Intel Xeon).", "rev-vdW-DF2 single point on a slab in our DFT code, with a search for lower electronic states, 3 runs (76 to 79 atoms): 46 to 578 s each on 16 vCPUs (AMD EPYC, Intel Xeon).", "r²SCAN+rVV10 single point on a slab in our DFT code, with a search for lower electronic states, 2 runs (76 to 79 atoms): 208 to 254 s each on 16 vCPUs (AMD EPYC).", "optB88-vdW single point on a slab in our DFT code, with a search for lower electronic states, 2 runs (76 to 79 atoms): 71 to 78 s each on 16 vCPUs (AMD EPYC).", "RPBE single point on a slab in our DFT code, with a search for lower electronic states, 2 runs (76 to 79 atoms): 57 to 78 s each on 16 vCPUs (AMD EPYC).", "searches for saddles and their ends with a learned potential, and not DFT (79 atoms): 9 s on one shared H100.", "rev-vdW-DF2 force constants of an adsorbate by finite differences in our DFT code (79 atoms): 350 s on 16 vCPUs (AMD EPYC)."]}